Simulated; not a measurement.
{"formula": "FeS2", "space_group": "Pnnm", "property": "point defect", "of": {"defect": "O on S's site"}, "method": {"name": "r²SCAN supercell at one k-point, searched from several starting structures in PBEsol, corrected for its size, and set against HSE06's band edges", "program": "VASP 6.6.1, with our DFT code for the band edges and the permittivity, and pydefect 0.10.1 for the correction"}, "notes": ["Charges from +2 to −2 were calculated, in a supercell of 60 atoms whose images lie 9.7 Å apart. There, at one mean-value k-point, away from Γ, VASP relaxed 16 defect structures with PBEsol, and then, with r²SCAN, the best at each charge that the defect held. A relaxation stops, often at its first step in the second functional, once it is predicted to gain under 4 meV more in the first or 8 meV in the second, and that gain is counted. One that runs out of steps may have up to 50 meV left. The size correction (after Kumagai and Oba) uses a static permittivity of 16 to 20 by axis.", "O₂ is taken as no richer than at 1000 K and 1 bar, and all else is at 0 K.", "The remaining notes are on the crystal's structure and ground state.", "The gap in r²SCAN is typically 20 to 30% too narrow, by our tests."], "caution": "Some of these results are doubtful; see the notes after them.", "structure": {"cell": {"a": 4.431, "b": 5.401, "c": 3.379}, "sites": [["Fe", "2a", 0, 0, 0], ["S", "4g", 0.201, 0.3778, 0]], "relaxed_in": "r²SCAN", "starting_structure": "a measured one from the Crystallography Open Database"}, "values": {"host_band_gap_eV": 2.24, "stable_charges": [1, 0, -1, -2], "transition_levels": [{"charges": "+1/0", "above_valence_band_eV": 0.39, "below_conduction_band_eV": 1.85}, {"charges": "0/-1", "above_valence_band_eV": 1.74, "below_conduction_band_eV": 0.5}, {"charges": "-1/-2", "above_valence_band_eV": 2.01, "below_conduction_band_eV": 0.22}], "formation_energy_with_fermi_level_at_valence_band_top_eV": {"+1": 1.5, "0": 1.89, "-1": 3.63, "-2": 5.64}, "formation_energy_with_fermi_level_in_mid_gap_eV": 1.89, "growth_for_these_energies": {"favours_the_defect": "most", "chemical_potentials_from_elements_at_0_K_eV": {"O": -1.88, "S": -0.08}, "in_equilibrium_with": ["solid Fe₂O₃ from the Materials Project", "solid Fe₂(SO₄)₃ from the Materials Project"]}, "unpaired_electrons": {"+1": 1, "0": 0, "-1": 1, "-2": 0}, "capture_of_a_carrier": {"charge_before": -1, "captures": "hole", "zero_phonon_line_eV": 1.74, "relaxation_energy_eV": 0.46, "mean_phonon_energy_meV": 23, "huang_rhys_factor": 20.2, "classical_barrier_to_nonradiative_capture_eV": 0.9, "emission_peak_if_radiative_eV": 1.28, "emission_width_at_300_K_eV": 0.37}}, "ground_state": {"method": "r²SCAN", "program": "our DFT code", "energy_above_hull_meV_per_atom": 0, "magnetic_order": "none"}, "notes_on_the_results": {"notes": ["Aligned by the mean electrostatic potential, HSE06's valence-band top lies 0.66 eV below r²SCAN's, and its conduction-band bottom 0.28 eV above r²SCAN's, whose gap is 1.30 eV with the supercell's settings. Unless it is said below, a deep level stays put while those edges move, so its depth changes by that edge's shift.", "At a charge of 0, it has 1 S at 1.71 Å and 3 Fe at 2.27 to 2.38 Å, where S had 1 S at 2.22 Å and 3 Fe at 2.24 Å, and lies 0.3 Å off the site. At a charge of −1, with one unpaired electron and 60% of the atoms' spin on one O, one S and one Fe, it has 3 Fe at 2.12 Å and 1 S at 2.45 Å, where S had 1 S at 2.22 Å and 3 Fe at 2.24 Å. At a charge of +1, with one unpaired electron and 79% of the atoms' spin on two Fe, it has 3 Fe at 2.10 to 2.16 Å and 1 S at 2.16 Å, where S had 1 S at 2.22 Å and 3 Fe at 2.24 Å. At a charge of −2, it has 3 Fe at 2.08 to 2.11 Å, where S had 1 S at 2.22 Å and 3 Fe at 2.24 Å (of which 1 S is now 2.70 Å away), and lies 0.4 Å off the site.", "At a charge of −1 the defect can capture a hole from the valence-band top, which frees 1.74 eV. The atoms then move, by 3.0 amu^½ Å in mass-weighted distance, and give 0.46 eV to phonons, so the emission peaks at 1.28 eV. By the forces that set off that motion, the phonons' mean energy is 23 meV, and so the Huang–Rhys factor is 20. That makes the band 0.24 eV wide at half its height in the cold, and 0.37 eV at 300 K. The two states' parabolas cross 0.90 eV up, which is the classical barrier to capture without light. Any error in HSE06's gap passes into these energies. Stiff modes rule the phonons' mean energy, so the Huang–Rhys factor is a lower bound. In our tests in GaN, this method's emission peaks were 0.15 to 0.9 eV too low.", "That near the conduction-band bottom, and at so high a charge, (−1/−2) may not lie in the gap at all, given the error of the correction for the cell's size.", "With the Fermi level at the valence-band top, the formation energy is 2.67 eV at a charge of +2. By these runs that charge is never stable, and in a larger cell the defect may not keep it.", "The level (+1/0) lies inside r²SCAN's own valence band, and would leave the gap if it moved with that edge to HSE06's. The level (−1/−2) lies inside r²SCAN's own conduction band, and would leave the gap if it moved with that edge to HSE06's. An electron that might trap itself beside it wasn't sought. Only the nearest neighbours are listed, so longer bonds may be left out. HSE06 may make the gap of a non-magnetic compound of Fe far too wide, as it does pyrite's by over 1 eV, so levels may lie nearer one edge or both than is given. The edges' error also passes into the formation energies of charged states, and of those with a shallow or localised carrier."], "on_the_method": {"known_error": "This sort of defect wasn't checked systematically, but donors' levels deeper than 0.1 eV were 0.4 eV from measured ones on average, and anion vacancies' 0.6 eV; formation energies were 0.5 eV off for Schottky and Frenkel pairs, nearly all in halides, and a like calculation of neutral oxygen vacancies was 0.8 eV off."}}, "run_times": {"this_property": ["Our DFT code, r²SCAN single point (6 atoms, 120 k-points): 3 s on 4 vCPUs (Intel Xeon 6975P-C).", "Our DFT code, HSE06 single point with band energies (6 atoms, 250 k-points, bands at 10 k-points): 1.9 min on 16 vCPUs (Intel Xeon).", "Our DFT code, r²SCAN single point with band energies (6 atoms, 324 k-points, bands at 4 k-points): 12 s on 4 vCPUs (AMD EPYC 7R43).", "Our DFT code, r²SCAN DFPT Γ-point phonons, permittivity and Born charges with their ground state (6 atoms, 200 k-points, further k-points of its own for the field's response): 47 s on 4 vCPUs (Intel Xeon Platinum 8275CL).", "pydefect, finite-size charge corrections, 18 runs: 2 to 4 s each on 4 vCPUs, summing to 42 s.", "Its runs, timed or not, include those on the perfect crystal, and any on an element, but not those behind its hull of competing phases."]}}